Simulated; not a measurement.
{"material": "Zr₂Rh on β-Ga₂O₃(001)", "family": "contacts to zinc oxide and gallium oxide", "design": {"semiconductor": "beta-Ga2O3", "face": "(001)", "contact": "Zr2Rh"}, "name": "Zr₂Rh on β-Ga₂O₃(001)", "semiconductor": "beta-Ga2O3", "semiconductor_face": "(001)", "contact": "Zr2Rh", "contact_structure": "relaxed from COD 1524522", "contact_space_group": "I4/mcm", "spin": "none, so any magnetic order is left out", "terminating_element": null, "segregated_element": null, "method": "Periodic cells of alternating semiconductor and contact, each with two interfaces and its own orientation of the contact, which takes the strain. The learned potential PET-MAD chose each cell's endings and arrangement. The DFT code then relaxed all but the semiconductor's middle in r²SCAN (PAW, 480 eV). A barrier joins r²SCAN's Fermi level to the bulk's HSE06 band edges through the electrostatic potential in that middle. It and the interface energy are means of the cell's two interfaces. The interface energy is against the bulk semiconductor and the strained contact, whose strain energy is the learned potential's, at the chemical potentials given, which are in the middle of any range that is left free, and against the pure element for any added atoms. That with no reservoir has each cell at the potentials that favour it least, of those that the two crystals allow. A relaxation has settled once its forces are under 0.12 eV/Å and the next step promises under 0.03 eV, or once they are under 0.35 eV/Å and two steps have gained under 0.03 eV.", "check_against_measurements": {"summary": "This method failed its comparison with measurements on such contacts. Against published electron barriers of 28 contacts on ZnO and β-Ga₂O₃, it was 0.57 eV off (root mean square), and 0.28 eV too low on average. The difference between two contacts was 0.75 eV off, which is worse than the 0.25 eV of predicting none, as it makes barriers vary with the metal far more than measured ones do. Compounds and interface energies are unchecked. That comparison came before the search was made to favour stoichiometric faces, and a rerun of most of its cases was still worse than predicting none. The calculated gaps of ZnO and β-Ga₂O₃ are only 2.50 and 4.19 eV, against a measured 3.35 (as quoted in Allen's thesis, University of Canterbury, 2008) and 4.88 (as quoted by Mock et al., Physical Review B 96, 245205, 2017), so hole barriers are probably too low. So these values are this method's, and aren't known to be a real contact's.", "properties": {}}, "notes": ["every interface is clean and at 0 K; the search lets the outer 3 to 4 Å of each crystal mix, which for a reactive metal can take up most or all of the contact, as that may be only 11 Å thick", "the search is short and can miss the lowest arrangement, and the barriers have no image lowering or band bending", "the k-mesh is shifted to leave out the zone's centre, so states at a band's very edge aren't sampled; a negative barrier means that the Fermi level lies in the band, and its size is rough", "in choosing the cells, any more or less O than a stoichiometric face has was priced at whichever end of the semiconductor's range of chemical potentials favours it least"], "caution": "Some of these results are doubtful; see the notes after them.", "electron_barrier_eV": -0.06, "hole_barrier_eV": 4.25, "hse06_band_gap_eV": 4.19, "interface_energy_J_per_m2": -2.47, "interface_energy_with_no_reservoir_J_per_m2": -0.97, "values_are": "means over the cells", "cells_without_a_result": 0, "barrier_standard_error_eV": 0.19, "barrier_standard_error_is": "from the 0.27 eV by which such a contact's cells usually scatter", "chemical_potentials_against_the_elements_eV": {"Ga": -2.61, "O": -1.74, "Zr": -0.44, "Rh": -0.89}, "cells": [{"contact_face": "(101)", "contact_strains_percent": [-5.1, -6.4], "area_angstrom2": 74.5, "formula": "Ga65O107Rh21Zr42", "electron_barrier_eV": -0.09, "hole_barrier_eV": 4.28, "interface_energy_J_per_m2": -2.85, "rough_electron_barriers_at_the_semiconductors_upper_and_lower_faces_from_the_field_in_its_middle_eV": [0.05, -0.23], "k_mesh": [4, 2, 1], "largest_force_eV_per_angstrom": 0.103, "relaxation_settled": true, "thickest_mixed_layer_angstrom": 2.0, "contact_atoms": 63, "contact_atoms_over_3.6_angstrom_from_the_semiconductors": 34, "structure_from_the_learned_potential": {"lattice_angstrom": [[6.077, 0.0, 0.0], [3.038, 12.256, 0.0], [-1.538, 6.139, 41.13]], "species": ["Zr", "Zr", "Rh", "Zr", "Rh", "Rh", "Zr", "Zr", "Zr", "Rh", "O", "Rh", "Rh", "Zr", "Zr", "O", "Zr", "Zr", "Zr", "Zr", "O", "O", "O", "O", "O", "O", "O", "O", "Ga", "Ga", "Ga", "Ga", "O", "O", "O", "O", "Ga", "Ga", "Ga", "Ga", "O", "O", "O", "O", "O", "O", "O", "O", "Ga", "Ga", "Ga", "Ga", "O", "O", "O", "O", "Ga", "Ga", "Ga", "Ga", "O", "O", "O", "O", "O", "O", "O", "O", "Ga", "Ga", "Ga", "Ga", "O", "O", "O", "O", "Ga", "Ga", "Ga", "Ga", "O", "O", "O", "O", "O", "O", "O", "O", "Ga", "Ga", "Ga", "Ga", "O", "O", "O", "O", "Ga", "Ga", "Ga", "Ga", "O", "O", "O", "O", "O", "O", "O", "O", "Ga", "Ga", "Ga", "Ga", "O", "O", "O", "O", "Ga", "Ga", "Ga", "Ga", "O", "O", "O", "O", "O", "O", "O", "O", "Ga", "Ga", "Ga", "Ga", "O", "O", "O", "O", "Ga", "Ga", "Ga", "Ga", "O", "O", "O", "O", "O", "O", "O", "O", "Ga", "Ga", "Ga", "Ga", "O", "O", "O", "O", "Ga", "Ga", "Ga", "Ga", "O", "O", "O", "O", "O", "O", "O", "O", "Ga", "Ga", "Ga", "Ga", "Ga", "O", "O", "Ga", "O", "O", "Ga", "Ga", "O", "O", "O", "O", "O", "O", "O", "O", "Zr", "Zr", "Zr", "Zr", "O", "Zr", "Zr", "Ga", "Rh", "Rh", "Rh", "Zr", "Zr", "Zr", "Zr", "Rh", "Rh", "Zr", "Rh", "Zr", "Zr", "Zr", "Zr", "Rh", "Rh", "Rh", "Zr", "Zr", "Zr", "Zr", "Zr", "Zr", "Rh", "Rh", "Rh", "Zr", "Zr", "Zr", "Zr", "Zr", "Zr", "Rh", "Rh", "Rh", "Zr", "Zr", "Zr"], "cartesian_positions_angstrom": [[7.646, 12.112, -16.318], [1.64, 3.989, -16.259], [6.768, 6.393, -16.106], [4.752, 8.145, -15.947], [3.716, 2.309, -15.844], [3.793, 10.68, -15.725], [4.575, 5.014, -15.631], [1.282, 1.003, -15.333], [7.852, 8.99, -15.232], [2.9, 6.627, -14.63], [5.98, 8.547, -14.264], [3.344, 0.074, -14.02], [6.769, 4.8, -13.959], [5.138, 2.752, -13.628], [5.01, 10.14, -13.326], [0.43, 1.265, -13.165], [5.997, 6.966, -12.784], [8.366, 11.855, -12.634], [2.919, 5.335, -12.302], [2.282, 1.643, -12.21], [4.017, 3.406, -12.02], [1.441, 3.656, -11.967], [3.315, 10.18, -11.929], [6.054, 9.039, -11.894], [4.554, 6.219, -11.294], [7.49, 6.328, -11.223], [1.577, 0.269, -10.813], [4.593, 0.131, -10.768], [3.129, 9.55, -10.205], [4.438, 3.313, -10.169], [6.119, 9.373, -10.103], [1.365, 3.456, -10.107], [2.886, 2.312, -9.984], [5.981, 2.368, -9.949], [7.728, 8.553, -9.781], [4.542, 8.472, -9.748], [6.102, 0.466, -9.536], [3.046, 0.383, -9.492], [4.548, 6.607, -9.45], [7.6, 6.695, -9.404], [4.525, 4.701, -8.93], [6.084, 10.788, -8.91], [3.08, 10.861, -8.884], [1.485, 4.758, -8.841], [6.064, 6.776, -8.226], [3.044, 6.734, -8.193], [4.545, 0.622, -8.165], [1.524, 0.618, -8.151], [7.604, 10.982, -7.426], [4.544, 10.987, -7.415], [3.038, 4.824, -7.396], [6.083, 4.822, -7.39], [3.043, 2.926, -7.226], [6.082, 2.922, -7.209], [7.589, 9.057, -7.163], [4.548, 9.071, -7.14], [4.56, 1.938, -6.81], [1.527, 1.94, -6.808], [3.034, 8.105, -6.785], [6.064, 8.117, -6.774], [6.077, 11.315, -6.305], [4.564, 5.21, -6.311], [3.03, 11.334, -6.29], [1.523, 5.219, -6.294], [3.036, 7.58, -5.063], [1.521, 1.487, -5.064], [6.074, 7.574, -5.062], [4.556, 1.489, -5.066], [6.076, 10.878, -4.484], [4.557, 4.751, -4.484], [3.038, 10.878, -4.484], [1.519, 4.751, -4.484], [3.038, 3.757, -4.196], [4.557, 9.885, -4.196], [6.076, 3.757, -4.196], [7.596, 9.885, -4.196], [3.038, 1.848, -3.866], [4.557, 7.976, -3.866], [6.076, 1.848, -3.866], [7.596, 7.976, -3.866], [6.076, 12.213, -3.178], [4.557, 6.085, -3.178], [3.038, 12.213, -3.178], [1.519, 6.085, -3.178], [3.038, 8.141, -2.462], [1.519, 2.013, -2.462], [6.076, 8.141, -2.462], [4.557, 2.013, -2.462], [3.038, 6.251, -1.775], [1.519, 0.123, -1.775], [6.076, 6.251, -1.775], [4.557, 0.123, -1.775], [3.038, 4.341, -1.445], [4.557, 10.469, -1.445], [6.076, 4.341, -1.445], [7.596, 10.469, -1.445], [3.038, 9.476, -1.156], [1.519, 3.348, -1.156], [6.076, 9.476, -1.156], [4.557, 3.348, -1.156], [3.038, 0.476, -0.616], [4.557, 6.604, -0.616], [6.076, 0.476, -0.616], [7.596, 6.604, -0.616], [3.038, 9.008, 0.616], [1.519, 2.88, 0.616], [6.076, 9.008, 0.616], [4.557, 2.88, 0.616], [3.038, 0.008, 1.156], [4.557, 6.136, 1.156], [6.076, 0.008, 1.156], [7.596, 6.136, 1.156], [3.038, 5.143, 1.445], [4.557, 11.271, 1.445], [6.076, 5.143, 1.445], [7.596, 11.271, 1.445], [3.038, 3.233, 1.775], [4.557, 9.361, 1.775], [6.076, 3.233, 1.775], [7.596, 9.361, 1.775], [3.038, 1.343, 2.462], [4.557, 7.471, 2.462], [6.076, 1.343, 2.462], [7.596, 7.471, 2.462], [3.038, 9.527, 3.178], [1.519, 3.399, 3.178], [6.076, 9.527, 3.178], [4.557, 3.399, 3.178], [3.038, 7.636, 3.866], [1.519, 1.509, 3.866], [6.076, 7.636, 3.866], [4.557, 1.509, 3.866], [3.038, 5.727, 4.196], [4.557, 11.855, 4.196], [6.076, 5.727, 4.196], [7.596, 11.855, 4.196], [3.038, 10.861, 4.484], [1.519, 4.734, 4.484], [6.076, 10.861, 4.484], [4.557, 4.734, 4.484], [3.038, 1.873, 5.053], [4.558, 8.002, 5.058], [6.076, 1.868, 5.064], [7.597, 7.99, 5.066], [3.034, 10.416, 6.296], [1.52, 4.277, 6.274], [6.069, 10.405, 6.286], [4.568, 4.264, 6.26], [3.037, 1.414, 6.804], [4.561, 7.555, 6.811], [6.073, 1.398, 6.815], [7.606, 7.546, 6.825], [4.551, 0.422, 7.2], [1.52, 0.433, 7.206], [3.051, 6.554, 7.214], [6.077, 6.571, 7.23], [6.084, 4.636, 7.374], [3.042, 4.611, 7.375], [7.588, 10.753, 7.417], [4.552, 10.77, 7.421], [3.036, 2.742, 8.136], [6.094, 2.744, 8.155], [7.594, 8.872, 8.171], [4.553, 8.868, 8.177], [4.565, 4.766, 8.754], [1.508, 4.84, 8.84], [6.06, 10.955, 8.846], [3.08, 10.95, 8.91], [1.494, 2.973, 9.528], [4.613, 2.93, 9.544], [3.043, 9.074, 9.573], [6.046, 9.097, 9.569], [4.505, 6.089, 9.953], [4.637, 1.059, 9.972], [1.566, 1.106, 10.02], [3.09, 0.098, 10.044], [2.998, 7.151, 10.04], [6.009, 7.166, 10.111], [7.534, 6.146, 10.129], [0.083, 0.053, 10.171], [3.052, 3.334, 10.642], [7.569, 9.43, 10.716], [6.083, 3.411, 10.783], [4.56, 9.196, 10.836], [4.49, 5.642, 11.78], [6.152, 11.675, 11.764], [1.453, 5.598, 11.942], [3.241, 11.716, 11.944], [4.648, 7.764, 12.392], [7.742, 10.524, 12.455], [2.954, 4.095, 12.448], [5.925, 4.139, 12.76], [2.867, 8.764, 13.062], [1.867, 0.032, 13.299], [7.746, 7.039, 13.51], [4.264, 1.967, 13.814], [1.476, 2.538, 14.353], [4.452, 6.685, 14.834], [7.173, 11.308, 14.894], [3.085, 9.433, 15.157], [3.101, 4.47, 15.553], [6.055, 8.742, 15.506], [6.045, 0.536, 15.81], [4.831, 11.069, 16.132], [5.279, 3.027, 16.029], [6.262, 5.4, 16.125], [2.055, 7.208, 16.153], [3.029, 1.286, 16.315], [1.101, 2.883, 18.068], [4.115, 7.035, 17.901], [7.378, 10.823, 17.826], [4.952, 1.168, 18.292], [2.041, 5.367, 18.334], [4.975, 9.476, 18.298], [4.165, 3.781, 18.548], [7.093, 7.794, 18.636], [4.234, 12.001, 18.751], [3.118, 1.273, 20.366], [6.101, 5.25, 20.356], [3.088, 9.361, 20.318], [8.215, 11.844, 20.59], [2.297, 3.743, 20.673], [5.203, 7.744, 20.627], [6.113, 2.154, 20.948], [3.062, 6.197, 20.987], [6.155, 10.23, 20.843], [4.164, 3.621, 22.799], [7.14, 7.725, 22.71], [4.188, 11.824, 22.517], [2.015, 2.073, 22.988], [5.074, 6.168, 22.996], [8.064, 10.233, 22.929], [1.052, 4.49, 23.264], [4.087, 8.638, 23.251], [7.257, 12.782, 23.257]]}, "structure_relaxed_in_r2scan": {"lattice_angstrom": [[6.077, 0.0, 0.0], [3.038, 12.256, 0.0], [-1.488, 6.297, 41.096]], "species": ["Zr", "Zr", "Rh", "Zr", "Rh", "Rh", "Zr", "Zr", "Zr", "Rh", "O", "Rh", "Rh", "Zr", "Zr", "O", "Zr", "Zr", "Zr", "Zr", "O", "O", "O", "O", "O", "O", "O", "O", "Ga", "Ga", "Ga", "Ga", "O", "O", "O", "O", "Ga", "Ga", "Ga", "Ga", "O", "O", "O", "O", "O", "O", "O", "O", "Ga", "Ga", "Ga", "Ga", "O", "O", "O", "O", "Ga", "Ga", "Ga", "Ga", "O", "O", "O", "O", "O", "O", "O", "O", "Ga", "Ga", "Ga", "Ga", "O", "O", "O", "O", "Ga", "Ga", "Ga", "Ga", "O", "O", "O", "O", "O", "O", "O", "O", "Ga", "Ga", "Ga", "Ga", "O", "O", "O", "O", "Ga", "Ga", "Ga", "Ga", "O", "O", "O", "O", "O", "O", "O", "O", "Ga", "Ga", "Ga", "Ga", "O", "O", "O", "O", "Ga", "Ga", "Ga", "Ga", "O", "O", "O", "O", "O", "O", "O", "O", "Ga", "Ga", "Ga", "Ga", "O", "O", "O", "O", "Ga", "Ga", "Ga", "Ga", "O", "O", "O", "O", "O", "O", "O", "O", "Ga", "Ga", "Ga", "Ga", "O", "O", "O", "O", "Ga", "Ga", "Ga", "Ga", "O", "O", "O", "O", "O", "O", "O", "O", "Ga", "Ga", "Ga", "Ga", "Ga", "O", "O", "Ga", "O", "O", "Ga", "Ga", "O", "O", "O", "O", "O", "O", "O", "O", "Zr", "Zr", "Zr", "Zr", "O", "Zr", "Zr", "Ga", "Rh", "Rh", "Rh", "Zr", "Zr", "Zr", "Zr", "Rh", "Rh", "Zr", "Rh", "Zr", "Zr", "Zr", "Zr", "Rh", "Rh", "Rh", "Zr", "Zr", "Zr", "Zr", "Zr", "Zr", "Rh", "Rh", "Rh", "Zr", "Zr", "Zr", "Zr", "Zr", "Zr", "Rh", "Rh", "Rh", "Zr", "Zr", "Zr"], "cartesian_positions_angstrom": [[7.666, 12.017, -16.367], [1.579, 3.997, -16.238], [6.759, 6.387, -15.996], [4.705, 8.053, -15.974], [3.48, 2.185, -16.026], [3.823, 10.552, -15.764], [4.564, 4.964, -15.625], [1.276, 0.815, -15.351], [7.814, 8.976, -15.281], [2.905, 6.492, -14.604], [6.019, 8.384, -14.258], [3.329, -0.134, -14.068], [6.78, 4.686, -13.84], [4.981, 2.476, -13.956], [4.982, 9.967, -13.315], [0.373, 1.206, -13.234], [6.066, 6.856, -12.736], [8.376, 11.78, -12.615], [3.031, 5.108, -12.233], [2.23, 1.571, -12.263], [3.76, 3.013, -12.527], [1.39, 3.604, -11.96], [3.294, 10.07, -11.94], [6.082, 8.984, -11.865], [4.641, 6.289, -11.268], [7.608, 6.261, -11.207], [1.471, 0.225, -10.805], [4.568, 0.051, -10.759], [3.111, 9.521, -10.185], [4.321, 3.53, -10.265], [6.109, 9.358, -10.092], [1.346, 3.402, -10.1], [2.865, 2.22, -10.041], [5.867, 2.427, -9.892], [7.711, 8.537, -9.729], [4.534, 8.48, -9.675], [6.047, 0.522, -9.554], [3.013, 0.378, -9.537], [4.577, 6.59, -9.413], [7.628, 6.656, -9.401], [4.598, 4.758, -8.676], [6.058, 10.788, -8.884], [3.053, 10.855, -8.856], [1.486, 4.719, -8.797], [6.112, 6.826, -8.195], [3.036, 6.759, -8.157], [4.52, 0.611, -8.137], [1.501, 0.62, -8.126], [7.601, 11.003, -7.441], [4.533, 11.003, -7.438], [3.068, 4.838, -7.385], [6.075, 4.82, -7.386], [3.045, 2.932, -7.141], [6.09, 2.923, -7.077], [7.595, 9.097, -7.082], [4.552, 9.094, -7.061], [4.563, 1.932, -6.819], [1.533, 1.929, -6.8], [3.035, 8.115, -6.796], [6.075, 8.126, -6.786], [6.068, 11.328, -6.282], [4.568, 5.276, -6.224], [3.027, 11.351, -6.264], [1.528, 5.228, -6.267], [3.035, 7.617, -5.037], [1.526, 1.488, -5.025], [6.079, 7.614, -5.034], [4.555, 1.497, -5.035], [6.076, 10.878, -4.484], [4.557, 4.751, -4.484], [3.038, 10.878, -4.484], [1.519, 4.751, -4.484], [3.038, 3.757, -4.196], [4.557, 9.885, -4.196], [6.076, 3.757, -4.196], [7.596, 9.885, -4.196], [3.038, 1.848, -3.866], [4.557, 7.976, -3.866], [6.076, 1.848, -3.866], [7.596, 7.976, -3.866], [6.076, 12.213, -3.178], [4.557, 6.085, -3.178], [3.038, 12.213, -3.178], [1.519, 6.085, -3.178], [3.038, 8.141, -2.462], [1.519, 2.013, -2.462], [6.076, 8.141, -2.462], [4.557, 2.013, -2.462], [3.038, 6.251, -1.775], [1.519, 0.123, -1.775], [6.076, 6.251, -1.775], [4.557, 0.123, -1.775], [3.038, 4.341, -1.445], [4.557, 10.469, -1.445], [6.076, 4.341, -1.445], [7.596, 10.469, -1.445], [3.038, 9.476, -1.156], [1.519, 3.348, -1.156], [6.076, 9.476, -1.156], [4.557, 3.348, -1.156], [3.038, 0.476, -0.616], [4.557, 6.604, -0.616], [6.076, 0.476, -0.616], [7.596, 6.604, -0.616], [3.038, 9.008, 0.616], [1.519, 2.88, 0.616], [6.076, 9.008, 0.616], [4.557, 2.88, 0.616], [3.038, 0.008, 1.156], [4.557, 6.136, 1.156], [6.076, 0.008, 1.156], [7.596, 6.136, 1.156], [3.038, 5.143, 1.445], [4.557, 11.271, 1.445], [6.076, 5.143, 1.445], [7.596, 11.271, 1.445], [3.038, 3.233, 1.775], [4.557, 9.361, 1.775], [6.076, 3.233, 1.775], [7.596, 9.361, 1.775], [3.038, 1.343, 2.462], [4.557, 7.471, 2.462], [6.076, 1.343, 2.462], [7.596, 7.471, 2.462], [3.038, 9.527, 3.178], [1.519, 3.399, 3.178], [6.076, 9.527, 3.178], [4.557, 3.399, 3.178], [3.038, 7.636, 3.866], [1.519, 1.509, 3.866], [6.076, 7.636, 3.866], [4.557, 1.509, 3.866], [3.038, 5.727, 4.196], [4.557, 11.855, 4.196], [6.076, 5.727, 4.196], [7.596, 11.855, 4.196], [3.038, 10.861, 4.484], [1.519, 4.734, 4.484], [6.076, 10.861, 4.484], [4.557, 4.734, 4.484], [3.038, 1.853, 5.025], [4.557, 7.987, 5.026], [6.076, 1.85, 5.033], [7.596, 7.98, 5.03], [3.037, 10.398, 6.264], [1.516, 4.253, 6.245], [6.074, 10.389, 6.257], [4.56, 4.242, 6.235], [3.037, 1.395, 6.803], [4.555, 7.537, 6.804], [6.072, 1.387, 6.813], [7.599, 7.531, 6.814], [4.553, 0.394, 7.117], [1.518, 0.404, 7.119], [3.043, 6.527, 7.114], [6.073, 6.538, 7.119], [6.077, 4.606, 7.384], [3.034, 4.589, 7.389], [7.594, 10.729, 7.427], [4.555, 10.742, 7.424], [3.034, 2.725, 8.101], [6.082, 2.727, 8.117], [7.599, 8.86, 8.12], [4.552, 8.857, 8.126], [4.556, 4.77, 8.727], [1.5, 4.818, 8.788], [6.056, 10.93, 8.811], [3.07, 10.937, 8.859], [1.479, 2.948, 9.544], [4.578, 2.914, 9.56], [3.05, 9.047, 9.578], [6.054, 9.061, 9.577], [4.532, 6.073, 9.977], [4.601, 1.023, 9.9], [1.546, 1.063, 9.942], [3.063, 0.049, 10.06], [3.006, 7.111, 9.953], [6.05, 7.129, 9.979], [7.559, 6.105, 10.121], [0.051, 0.032, 10.164], [3.021, 3.359, 10.612], [7.585, 9.424, 10.66], [6.062, 3.364, 10.714], [4.559, 9.151, 10.779], [4.542, 5.638, 11.772], [6.118, 11.626, 11.76], [1.451, 5.586, 11.912], [3.213, 11.7, 11.914], [4.621, 7.73, 12.446], [7.717, 10.481, 12.472], [2.98, 3.994, 12.541], [5.948, 4.055, 12.759], [2.867, 8.784, 13.05], [1.817, 0.112, 13.284], [7.772, 6.973, 13.48], [4.294, 1.834, 13.766], [1.512, 2.618, 14.444], [4.41, 6.788, 14.891], [7.192, 11.385, 14.878], [3.102, 9.439, 15.176], [3.085, 4.543, 15.658], [6.071, 8.814, 15.459], [6.088, 0.576, 15.801], [4.851, 11.125, 16.096], [5.204, 3.044, 16.015], [6.268, 5.4, 16.045], [1.971, 7.283, 16.188], [3.079, 1.325, 16.342], [1.121, 2.931, 18.0], [4.17, 7.102, 17.807], [7.465, 10.793, 17.78], [4.986, 1.19, 18.289], [2.081, 5.409, 18.298], [4.892, 9.52, 18.224], [4.204, 3.79, 18.601], [7.119, 7.87, 18.692], [4.242, 12.032, 18.736], [3.132, 1.304, 20.319], [6.157, 5.326, 20.274], [3.1, 9.458, 20.297], [8.247, 11.936, 20.606], [2.284, 3.771, 20.624], [5.176, 7.823, 20.575], [6.154, 2.211, 20.961], [3.103, 6.233, 20.925], [6.178, 10.297, 20.81], [4.178, 3.719, 22.669], [7.197, 7.783, 22.52], [4.228, 11.845, 22.526], [2.046, 2.122, 22.941], [5.14, 6.255, 22.939], [8.016, 10.336, 22.887], [1.104, 4.527, 23.234], [4.112, 8.712, 23.25], [7.303, 12.898, 23.281]]}}, {"contact_face": "(101)", "contact_strains_percent": [-5.1, -6.4], "area_angstrom2": 74.5, "formula": "Ga66O105Rh17Zr36", "electron_barrier_eV": -0.03, "hole_barrier_eV": 4.21, "interface_energy_J_per_m2": -2.08, "rough_electron_barriers_at_the_semiconductors_upper_and_lower_faces_from_the_field_in_its_middle_eV": [-0.21, 0.16], "k_mesh": [4, 2, 1], "largest_force_eV_per_angstrom": 0.089, "relaxation_settled": true, "thickest_mixed_layer_angstrom": 2.4, "contact_atoms": 53, "contact_atoms_over_3.6_angstrom_from_the_semiconductors": 22, "structure_from_the_learned_potential": {"lattice_angstrom": [[6.077, 0.0, 0.0], [3.038, 12.256, 0.0], [1.192, 3.287, 38.354]], "species": ["Zr", "Rh", "Rh", "Zr", "Zr", "Zr", "Rh", "Zr", "Zr", "Rh", "Rh", "Ga", "Zr", "Rh", "Ga", "O", "Zr", "Zr", "Zr", "Zr", "O", "O", "O", "Zr", "O", "O", "O", "O", "O", "Ga", "O", "Ga", "Ga", "O", "O", "Ga", "Ga", "Ga", "Ga", "O", "O", "O", "O", "O", "O", "O", "O", "Ga", "Ga", "Ga", "Ga", "O", "O", "O", "O", "Ga", "Ga", "Ga", "Ga", "O", "O", "O", "O", "O", "O", "O", "O", "Ga", "Ga", "Ga", "Ga", "O", "O", "O", "O", "Ga", "Ga", "Ga", "Ga", "O", "O", "O", "O", "O", "O", "O", "O", "Ga", "Ga", "Ga", "Ga", "O", "O", "O", "O", "Ga", "Ga", "Ga", "Ga", "O", "O", "O", "O", "O", "O", "O", "O", "Ga", "Ga", "Ga", "Ga", "O", "O", "O", "O", "Ga", "Ga", "Ga", "Ga", "O", "O", "O", "O", "O", "O", "O", "O", "Ga", "Ga", "Ga", "Ga", "O", "O", "O", "O", "Ga", "Ga", "Ga", "Ga", "O", "O", "O", "O", "O", "O", "O", "O", "Ga", "Ga", "Ga", "Ga", "O", "O", "O", "O", "Ga", "Ga", "Ga", "Ga", "O", "O", "O", "O", "O", "O", "O", "O", "Ga", "Ga", "Ga", "Ga", "O", "O", "Ga", "O", "Ga", "Ga", "O", "Ga", "O", "O", "O", "O", "O", "O", "Zr", "Zr", "Zr", "Ga", "O", "Zr", "Zr", "O", "O", "Zr", "Rh", "Rh", "Rh", "Zr", "Zr", "Zr", "Rh", "Rh", "Zr", "Zr", "Zr", "Zr", "Zr", "Zr", "Rh", "Rh", "Rh", "Zr", "Zr", "Zr", "Zr", "Zr", "Zr", "Rh", "Rh", "Rh", "Zr", "Zr", "Zr"], "cartesian_positions_angstrom": [[2.098, 7.714, -16.261], [4.129, 1.236, -15.884], [4.466, 9.329, -15.983], [5.28, 11.691, -15.816], [5.375, 3.682, -15.612], [8.206, 10.772, -15.563], [1.565, 5.12, -15.443], [4.966, 6.729, -15.244], [2.221, 2.584, -14.929], [6.246, 0.78, -14.513], [3.267, 8.38, -13.83], [7.329, 6.986, -13.762], [6.096, 9.305, -13.636], [4.671, 2.706, -13.376], [3.885, 10.898, -13.351], [2.8, 1.584, -12.95], [3.127, 5.403, -12.755], [7.021, 12.167, -12.668], [6.135, 4.966, -12.522], [0.964, 1.574, -12.115], [6.916, 10.044, -11.827], [1.588, 3.747, -11.81], [4.399, 4.06, -11.711], [2.884, 8.671, -11.367], [3.038, 6.431, -10.854], [4.603, 0.239, -10.772], [1.525, 0.189, -10.747], [6.09, 5.969, -10.707], [4.614, 8.452, -10.296], [6.109, 9.52, -10.185], [6.143, 2.321, -10.103], [4.568, 3.288, -10.027], [1.584, 3.39, -9.946], [7.515, 8.345, -9.976], [3.042, 2.313, -9.88], [4.594, 6.555, -9.574], [7.55, 6.538, -9.498], [6.071, 0.27, -9.442], [3.04, 0.434, -9.457], [6.068, 10.82, -8.905], [4.54, 4.665, -8.82], [3.023, 10.788, -8.785], [1.557, 4.725, -8.771], [3.066, 6.737, -8.198], [4.546, 0.658, -8.153], [6.045, 6.734, -8.152], [1.53, 0.644, -8.139], [7.638, 10.923, -7.439], [4.512, 10.929, -7.446], [3.054, 4.882, -7.371], [6.062, 4.873, -7.367], [6.079, 2.938, -7.227], [4.569, 9.014, -7.244], [7.586, 9.013, -7.193], [3.033, 2.955, -7.148], [3.043, 8.071, -6.845], [6.072, 8.071, -6.791], [4.554, 1.954, -6.799], [1.518, 1.946, -6.793], [6.076, 11.27, -6.319], [4.56, 5.236, -6.259], [3.039, 11.343, -6.258], [1.515, 5.236, -6.267], [3.042, 7.616, -5.073], [1.516, 1.491, -5.046], [6.073, 7.593, -5.044], [4.559, 1.495, -5.051], [6.076, 10.878, -4.484], [4.557, 4.751, -4.484], [3.038, 10.878, -4.484], [1.519, 4.751, -4.484], [3.038, 3.757, -4.196], [4.557, 9.885, -4.196], [6.076, 3.757, -4.196], [7.596, 9.885, -4.196], [3.038, 1.848, -3.866], [4.557, 7.976, -3.866], [6.076, 1.848, -3.866], [7.596, 7.976, -3.866], [6.076, 12.213, -3.178], [4.557, 6.085, -3.178], [3.038, 12.213, -3.178], [1.519, 6.085, -3.178], [3.038, 8.141, -2.462], [1.519, 2.013, -2.462], [6.076, 8.141, -2.462], [4.557, 2.013, -2.462], [3.038, 6.251, -1.775], [1.519, 0.123, -1.775], [6.076, 6.251, -1.775], [4.557, 0.123, -1.775], [3.038, 4.341, -1.445], [4.557, 10.469, -1.445], [6.076, 4.341, -1.445], [7.596, 10.469, -1.445], [3.038, 9.476, -1.156], [1.519, 3.348, -1.156], [6.076, 9.476, -1.156], [4.557, 3.348, -1.156], [3.038, 0.476, -0.616], [4.557, 6.604, -0.616], [6.076, 0.476, -0.616], [7.596, 6.604, -0.616], [3.038, 9.008, 0.616], [1.519, 2.88, 0.616], [6.076, 9.008, 0.616], [4.557, 2.88, 0.616], [3.038, 0.008, 1.156], [4.557, 6.136, 1.156], [6.076, 0.008, 1.156], [7.596, 6.136, 1.156], [3.038, 5.143, 1.445], [4.557, 11.271, 1.445], [6.076, 5.143, 1.445], [7.596, 11.271, 1.445], [3.038, 3.233, 1.775], [4.557, 9.361, 1.775], [6.076, 3.233, 1.775], [7.596, 9.361, 1.775], [3.038, 1.343, 2.462], [4.557, 7.471, 2.462], [6.076, 1.343, 2.462], [7.596, 7.471, 2.462], [3.038, 9.527, 3.178], [1.519, 3.399, 3.178], [6.076, 9.527, 3.178], [4.557, 3.399, 3.178], [3.038, 7.636, 3.866], [1.519, 1.509, 3.866], [6.076, 7.636, 3.866], [4.557, 1.509, 3.866], [3.038, 5.727, 4.196], [4.557, 11.855, 4.196], [6.076, 5.727, 4.196], [7.596, 11.855, 4.196], [3.038, 10.861, 4.484], [1.519, 4.734, 4.484], [6.076, 10.861, 4.484], [4.557, 4.734, 4.484], [3.041, 1.868, 5.059], [4.552, 8.007, 5.053], [6.073, 1.889, 5.037], [7.601, 7.999, 5.066], [3.019, 10.443, 6.3], [1.531, 4.26, 6.257], [6.082, 10.422, 6.291], [4.557, 4.283, 6.291], [6.082, 1.354, 6.753], [3.03, 1.362, 6.796], [4.552, 7.56, 6.811], [7.599, 7.567, 6.834], [6.074, 6.566, 7.132], [1.512, 0.404, 7.148], [4.561, 0.457, 7.249], [3.039, 6.579, 7.24], [6.099, 4.673, 7.362], [3.024, 4.667, 7.394], [4.557, 10.756, 7.435], [7.579, 10.775, 7.462], [6.108, 2.705, 8.097], [3.025, 2.72, 8.134], [4.512, 8.889, 8.139], [7.595, 8.867, 8.208], [1.499, 4.731, 8.764], [4.508, 4.76, 8.877], [6.085, 10.946, 8.868], [2.968, 10.958, 8.898], [4.598, 2.862, 9.233], [1.521, 2.84, 9.478], [6.038, 9.058, 9.515], [3.02, 9.076, 9.582], [6.001, 7.128, 9.823], [1.539, 0.985, 9.856], [6.024, 0.113, 10.082], [4.49, 1.186, 10.109], [4.488, 6.114, 10.195], [7.448, 5.931, 10.196], [2.936, 7.183, 10.22], [6.033, 12.086, 10.414], [4.554, 9.422, 10.682], [6.081, 3.2, 10.851], [7.562, 9.383, 10.897], [2.734, 3.158, 11.005], [4.414, 5.136, 11.78], [3.148, 11.962, 11.895], [4.476, 2.894, 12.193], [7.569, 7.787, 12.248], [1.429, 4.178, 12.335], [4.746, 9.517, 12.548], [5.654, 7.548, 12.603], [7.656, 11.047, 12.858], [1.785, 0.48, 12.972], [3.91, 0.936, 12.996], [2.055, 5.957, 13.26], [4.243, 6.343, 13.463], [2.957, 8.826, 14.121], [6.005, 3.41, 14.487], [2.771, 3.4, 14.62], [4.24, 1.388, 15.054], [4.819, 10.422, 15.203], [7.493, 5.838, 15.294], [8.509, 11.403, 15.611], [5.217, 7.455, 15.789], [1.245, 1.279, 15.888], [7.396, 9.051, 16.104], [4.435, 4.881, 16.2], [6.375, 11.776, 17.61], [3.4, 7.61, 17.722], [6.49, 3.593, 17.768], [5.534, 1.034, 17.901], [5.492, 9.289, 18.021], [2.428, 5.164, 18.154], [3.338, 10.784, 18.312], [6.416, 6.766, 18.289], [3.392, 2.643, 18.102], [1.432, 1.179, 19.904], [7.44, 9.243, 20.164], [4.416, 5.227, 20.03], [5.268, 2.776, 20.238], [5.329, 10.87, 20.255], [2.253, 6.806, 20.5], [4.425, 0.284, 20.426], [4.461, 8.329, 20.713], [1.414, 4.354, 20.774]]}, "structure_relaxed_in_r2scan": {"lattice_angstrom": [[6.077, 0.0, 0.0], [3.038, 12.256, 0.0], [1.147, 3.253, 38.328]], "species": ["Zr", "Rh", "Rh", "Zr", "Zr", "Zr", "Rh", "Zr", "Zr", "Rh", "Rh", "Ga", "Zr", "Rh", "Ga", "O", "Zr", "Zr", "Zr", "Zr", "O", "O", "O", "Zr", "O", "O", "O", "O", "O", "Ga", "O", "Ga", "Ga", "O", "O", "Ga", "Ga", "Ga", "Ga", "O", "O", "O", "O", "O", "O", "O", "O", "Ga", "Ga", "Ga", "Ga", "O", "O", "O", "O", "Ga", "Ga", "Ga", "Ga", "O", "O", "O", "O", "O", "O", "O", "O", "Ga", "Ga", "Ga", "Ga", "O", "O", "O", "O", "Ga", "Ga", "Ga", "Ga", "O", "O", "O", "O", "O", "O", "O", "O", "Ga", "Ga", "Ga", "Ga", "O", "O", "O", "O", "Ga", "Ga", "Ga", "Ga", "O", "O", "O", "O", "O", "O", "O", "O", "Ga", "Ga", "Ga", "Ga", "O", "O", "O", "O", "Ga", "Ga", "Ga", "Ga", "O", "O", "O", "O", "O", "O", "O", "O", "Ga", "Ga", "Ga", "Ga", "O", "O", "O", "O", "Ga", "Ga", "Ga", "Ga", "O", "O", "O", "O", "O", "O", "O", "O", "Ga", "Ga", "Ga", "Ga", "O", "O", "O", "O", "Ga", "Ga", "Ga", "Ga", "O", "O", "O", "O", "O", "O", "O", "O", "Ga", "Ga", "Ga", "Ga", "O", "O", "Ga", "O", "Ga", "Ga", "O", "Ga", "O", "O", "O", "O", "O", "O", "Zr", "Zr", "Zr", "Ga", "O", "Zr", "Zr", "O", "O", "Zr", "Rh", "Rh", "Rh", "Zr", "Zr", "Zr", "Rh", "Rh", "Zr", "Zr", "Zr", "Zr", "Zr", "Zr", "Rh", "Rh", "Rh", "Zr", "Zr", "Zr", "Zr", "Zr", "Zr", "Rh", "Rh", "Rh", "Zr", "Zr", "Zr"], "cartesian_positions_angstrom": [[2.08, 7.676, -16.251], [4.171, 1.175, -15.859], [4.46, 9.282, -15.966], [5.32, 11.629, -15.748], [5.465, 3.659, -15.654], [8.22, 10.722, -15.493], [1.662, 5.061, -15.403], [4.994, 6.705, -15.296], [2.306, 2.528, -14.899], [6.301, 0.789, -14.516], [3.228, 8.393, -13.803], [7.283, 6.973, -13.759], [6.061, 9.258, -13.571], [4.694, 2.718, -13.371], [3.904, 10.917, -13.25], [2.849, 1.602, -12.873], [3.161, 5.482, -12.801], [7.058, 12.137, -12.719], [6.168, 4.946, -12.547], [0.99, 1.577, -12.136], [6.947, 10.023, -11.788], [1.592, 3.737, -11.782], [4.397, 4.087, -11.726], [2.86, 8.713, -11.369], [3.03, 6.445, -10.818], [4.55, 0.226, -10.73], [1.491, 0.205, -10.689], [6.086, 5.953, -10.666], [4.601, 8.465, -10.237], [6.104, 9.516, -10.169], [6.116, 2.334, -10.077], [4.554, 3.323, -10.057], [1.565, 3.393, -9.947], [7.514, 8.354, -9.923], [3.041, 2.347, -9.804], [4.593, 6.581, -9.6], [7.551, 6.538, -9.534], [6.038, 0.272, -9.476], [3.031, 0.444, -9.479], [6.06, 10.822, -8.864], [4.533, 4.67, -8.789], [3.013, 10.808, -8.746], [1.548, 4.72, -8.745], [3.062, 6.741, -8.158], [4.534, 0.653, -8.116], [6.041, 6.741, -8.124], [1.528, 0.645, -8.104], [7.624, 10.949, -7.442], [4.51, 10.958, -7.458], [3.053, 4.897, -7.386], [6.057, 4.89, -7.385], [6.078, 2.954, -7.159], [4.562, 9.044, -7.158], [7.582, 9.042, -7.11], [3.03, 2.975, -7.063], [3.037, 8.08, -6.851], [6.068, 8.073, -6.799], [4.55, 1.963, -6.804], [1.519, 1.951, -6.794], [6.071, 11.296, -6.285], [4.559, 5.242, -6.237], [3.034, 11.36, -6.23], [1.511, 5.245, -6.245], [3.04, 7.635, -5.045], [1.516, 1.507, -5.019], [6.073, 7.615, -5.021], [4.559, 1.513, -5.027], [6.076, 10.878, -4.484], [4.557, 4.751, -4.484], [3.038, 10.878, -4.484], [1.519, 4.751, -4.484], [3.038, 3.757, -4.196], [4.557, 9.885, -4.196], [6.076, 3.757, -4.196], [7.596, 9.885, -4.196], [3.038, 1.848, -3.866], [4.557, 7.976, -3.866], [6.076, 1.848, -3.866], [7.596, 7.976, -3.866], [6.076, 12.213, -3.178], [4.557, 6.085, -3.178], [3.038, 12.213, -3.178], [1.519, 6.085, -3.178], [3.038, 8.141, -2.462], [1.519, 2.013, -2.462], [6.076, 8.141, -2.462], [4.557, 2.013, -2.462], [3.038, 6.251, -1.775], [1.519, 0.123, -1.775], [6.076, 6.251, -1.775], [4.557, 0.123, -1.775], [3.038, 4.341, -1.445], [4.557, 10.469, -1.445], [6.076, 4.341, -1.445], [7.596, 10.469, -1.445], [3.038, 9.476, -1.156], [1.519, 3.348, -1.156], [6.076, 9.476, -1.156], [4.557, 3.348, -1.156], [3.038, 0.476, -0.616], [4.557, 6.604, -0.616], [6.076, 0.476, -0.616], [7.596, 6.604, -0.616], [3.038, 9.008, 0.616], [1.519, 2.88, 0.616], [6.076, 9.008, 0.616], [4.557, 2.88, 0.616], [3.038, 0.008, 1.156], [4.557, 6.136, 1.156], [6.076, 0.008, 1.156], [7.596, 6.136, 1.156], [3.038, 5.143, 1.445], [4.557, 11.271, 1.445], [6.076, 5.143, 1.445], [7.596, 11.271, 1.445], [3.038, 3.233, 1.775], [4.557, 9.361, 1.775], [6.076, 3.233, 1.775], [7.596, 9.361, 1.775], [3.038, 1.343, 2.462], [4.557, 7.471, 2.462], [6.076, 1.343, 2.462], [7.596, 7.471, 2.462], [3.038, 9.527, 3.178], [1.519, 3.399, 3.178], [6.076, 9.527, 3.178], [4.557, 3.399, 3.178], [3.038, 7.636, 3.866], [1.519, 1.509, 3.866], [6.076, 7.636, 3.866], [4.557, 1.509, 3.866], [3.038, 5.727, 4.196], [4.557, 11.855, 4.196], [6.076, 5.727, 4.196], [7.596, 11.855, 4.196], [3.038, 10.861, 4.484], [1.519, 4.734, 4.484], [6.076, 10.861, 4.484], [4.557, 4.734, 4.484], [3.04, 1.854, 5.035], [4.552, 7.983, 5.028], [6.074, 1.869, 5.014], [7.6, 7.981, 5.036], [3.026, 10.424, 6.272], [1.529, 4.239, 6.233], [6.075, 10.392, 6.257], [4.553, 4.272, 6.265], [6.077, 1.361, 6.764], [3.033, 1.372, 6.809], [4.552, 7.542, 6.812], [7.595, 7.547, 6.826], [6.074, 6.535, 7.056], [1.514, 0.396, 7.083], [4.557, 0.416, 7.129], [3.035, 6.549, 7.16], [6.092, 4.64, 7.38], [3.025, 4.633, 7.413], [4.558, 10.746, 7.444], [7.577, 10.747, 7.455], [6.081, 2.706, 8.073], [3.046, 2.714, 8.129], [4.512, 8.872, 8.108], [7.597, 8.853, 8.154], [1.497, 4.728, 8.729], [4.513, 4.76, 8.844], [6.08, 10.926, 8.812], [2.99, 10.939, 8.854], [4.608, 2.86, 9.327], [1.514, 2.834, 9.499], [6.048, 9.046, 9.522], [3.032, 9.059, 9.587], [5.995, 7.115, 9.761], [1.53, 0.976, 9.824], [6.042, 0.071, 10.096], [4.499, 1.088, 9.981], [4.498, 6.111, 10.193], [7.452, 5.944, 10.186], [2.95, 7.165, 10.146], [6.052, 12.098, 10.386], [4.567, 9.434, 10.664], [6.021, 3.188, 10.773], [7.572, 9.346, 10.802], [2.757, 3.15, 10.957], [4.38, 5.157, 11.775], [3.177, 11.953, 11.898], [4.519, 2.996, 12.325], [7.545, 7.859, 12.294], [1.484, 4.188, 12.35], [4.792, 9.496, 12.555], [5.615, 7.548, 12.537], [7.702, 11.096, 12.987], [1.81, 0.582, 12.945], [3.916, 1.002, 13.021], [2.021, 6.02, 13.2], [4.203, 6.381, 13.462], [2.979, 8.858, 14.128], [6.042, 3.436, 14.444], [2.797, 3.477, 14.575], [4.218, 1.417, 15.099], [4.831, 10.559, 15.151], [7.484, 5.892, 15.292], [8.476, 11.442, 15.611], [5.23, 7.491, 15.79], [1.232, 1.346, 15.877], [7.349, 9.052, 16.108], [4.474, 4.903, 16.14], [6.324, 11.809, 17.608], [3.408, 7.588, 17.676], [6.487, 3.613, 17.764], [5.558, 1.012, 17.922], [5.455, 9.324, 17.971], [2.487, 5.179, 18.113], [3.271, 10.752, 18.357], [6.438, 6.784, 18.303], [3.452, 2.672, 18.231], [1.403, 1.153, 19.887], [7.412, 9.217, 20.119], [4.489, 5.256, 19.992], [5.272, 2.729, 20.268], [5.267, 10.829, 20.231], [2.282, 6.762, 20.483], [4.395, 0.215, 20.451], [4.46, 8.298, 20.73], [1.446, 4.322, 20.796]]}}], "notes_on_the_results": {"notes": ["in cells 1 and 2 one or more of the contact's atoms have at least four O neighbours, as in their oxide, which the mixed layer's thickness can miss; the barrier is that of this reacted interface", "in cells 1 and 2 the two interfaces together hold much more O than the semiconductor's formula gives, as the search could add and remove atoms; a real contact with less O to draw on could have another barrier", "at electron barriers under 0.31 eV the Fermi level is inside r²SCAN's own conduction band, whose electrons may hold the barrier up", "in all of its cells the two crystals have mixed, so the interface isn't abrupt: the barrier there is that of the mixed layer found, and not of the contact's own crystal and face, and the interface energy includes the heat of that reaction, as far as this thin cell and short search let it go", "the search could add or remove atoms at the chemical potentials given, as if from a reservoir, and the interface energy includes what that gained; had the two crystals been their only source, with pure elements left over, the same cells would give −0.97 J/m², or less if those elements reacted in turn", "the valence edge is the highest level on the k-mesh, without spin–orbit coupling, so the gap and the hole barrier may be a little over this method's converged values"]}, "run_times": ["structure search with the learned potential PET-MAD, 3 runs (224 to 235 atoms): 1,086 to 1,313 s each on 16 vCPUs (AMD EPYC).", "r²SCAN relaxation, 2 runs (224 to 235 atoms): 296 to 1,856 s each on 16 vCPUs (AMD EPYC, Intel Xeon).", "r²SCAN single point (235 atoms): 2,590 s on 16 vCPUs (Intel Xeon).", "r²SCAN single point (224 atoms): 176 s on 16 vCPUs (AMD EPYC)."]}